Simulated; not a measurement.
{"formula": "Ca3GeSe4", "space_group": "Pmm2", "property": "orbital make-up of the electronic states", "method": {"name": "r²SCAN+rVV10, with Löwdin's projections of the states", "program": "our DFT code", "known_error": "In our tests on 61 crystals, our DFT code and VASP agreed within 0.05 eV on a centre and 1 point on a share nine times in ten, but another choice of orbitals often changes a share by 10 to 60% of itself, and typically moves a centre by 0.1 eV, or by 0.3 for an early metal's d and 0.7 for a metal's p."}, "notes": ["Our DFT code projects the states on free atoms' orbitals, made orthogonal by Löwdin's method, and our own script averages over energy, so counts and shares are approximate.", "A shell's centre is the mean energy of the middle 80% of its filled states, over all its element's atoms, and its marks are the means around their 10% and 90% points. Its count includes its share of the bonds, so a formally empty shell has one too.", "Energies are from the valence-band top, and states are counted down to −17 eV. A shell may have gaps between its marks, so its centre is a mean and needn't be a level. Weight in a distant band can pull a mark far out, and the centre too.", "The shares of the highest filled and the lowest empty state are means over any states that are degenerate with them. Those within 0.3 eV can differ, since a flatter band nearby can outweigh that state.", "The rest of the states lies in shells that aren't named, such as most elements' outer s, or in no orbital, as between the atoms. Most metals' empty p shells aren't projected on, so their neighbours' counts and shares take in part of that weight.", "The empty d shell of Ca is projected on for the shares, and not for the counts.", "The d shell of Ca is wide enough to take in part of the neighbours' states, so its weight in the filled states can be too high.", "These states are calculated without spin–orbit coupling, which would split Se 4p.", "The remaining notes are on the crystal's structure and ground state.", "The gap in r²SCAN+rVV10 is typically 20 to 30% too narrow, by our tests."], "structure": {"cell": {"a": 4.109, "b": 11.747, "c": 4.18}, "sites": [["Ca", "1a", 0, 0, 0], ["Ca", "2h", 0.5, 0.2519, 0.4945], ["Ge", "1b", 0, 0.5, 0.0365], ["Se", "1c", 0.5, 0, 0.4998], ["Se", "1d", 0.5, 0.5, 0.4382], ["Se", "2g", 0, 0.2538, 0.9961]], "relaxed_in": "r²SCAN+rVV10", "starting_structure": "a calculated one from the Open Quantum Materials Database"}, "values": {"filled_shells": {"Ge 4s": {"electrons_per_atom": 1.9, "centre_eV": -6.66, "lower_mark_eV": -10.1, "upper_mark_eV": -0.7}, "Ge 4p": {"electrons_per_atom": 1.9, "centre_eV": null, "lower_mark_eV": null, "upper_mark_eV": -1.3}, "Se 4p": {"electrons_per_atom": 5.2, "centre_eV": -2.27, "lower_mark_eV": -3.7, "upper_mark_eV": -1.2}}, "shares_within_0.3_eV_of_the_valence_band_top_percent": {"Se 4p": 54, "Ge 4s": 27, "Ge 4p": 8, "Ca 3d": 8, "the rest": 3}, "shares_within_0.3_eV_of_the_conduction_band_bottom_percent": {"Ge 4p": 76, "Se 4p": 8, "Ge 4s": 1, "Ca 3d": 1, "the rest": 14}, "shares_of_the_highest_filled_state_percent": {"Se 4p": 55, "Ge 4s": 30, "Ca 3d": 7, "Ge 4p": 4, "the rest": 4}, "shares_of_the_lowest_empty_state_percent": {"Ge 4p": 79, "Se 4p": 5, "the rest": 15}}, "ground_state": {"method": "r²SCAN+rVV10", "program": "our DFT code", "energy_above_hull_meV_per_atom": 36, "magnetic_order": "none"}, "notes_on_the_results": {"notes": ["Part of Ge 4p lies far down, among the s bands, which pull its lower mark down to −11.2 eV, and can pull its centre too, which comes out at −3.76 eV, so neither is given as a value.", "The remaining notes are on the crystal's structure and ground state.", "The crystal's relaxation began in space group Pm with 8 atoms in the primitive cell, and ended within 0.03 Å of the higher symmetry of space group Pmm2."]}, "run_times": {"this_property": ["Our DFT code, r²SCAN+rVV10 single point with density of states, 2 runs (8 atoms, 108 k-points, 910-point k-mesh for the density of states): 24 to 30 s each on 16 vCPUs (AMD EPYC).", "Of these, the runs added for the analysis of the shells (methods run: r²SCAN+rVV10) used 8.0 vCPU-minutes.", "Of these, the runs added for the analysis of the band edges (methods run: r²SCAN+rVV10) used 6.4 vCPU-minutes.", "A calculation may also rest on runs that weren't added for it."]}}